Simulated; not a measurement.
{"formula": "YAl3N4", "space_group": "Cm", "property": "point defect", "of": {"defect": "Zr on Y's site"}, "method": {"name": "r²SCAN supercell at one k-point, searched from several starting structures in PBEsol, corrected for its size, and set against HSE06's band edges, with the energies of the states that are stable or nearly so from a larger supercell of 144 atoms", "program": "VASP 6.6.1, with our DFT code for the band edges and the permittivity, and pydefect 0.10.1 for the correction", "known_error": "Twenty donors' levels were 0.15 eV from measured ones on average, but the seven deeper than 0.1 eV were 0.4 off and the worst 1.4; formation energies were 0.5 eV off for Schottky and Frenkel pairs, nearly all in halides, and a like calculation of neutral oxygen vacancies was 0.8 eV off; those tests had no larger supercell."}, "notes": ["Charges from +1 to −1 were calculated, in a supercell of 72 atoms whose images lie 9.8 Å apart. There, at one mean-value k-point, away from Γ, VASP relaxed twelve defect structures with PBEsol, and then, with r²SCAN, the best at each charge that the defect held. A relaxation stops, often at its first step in the second functional, once it is predicted to gain under 4 meV more in the first or 8 meV in the second, and that gain is counted. One that runs out of steps may have up to 50 meV left. The size correction (after Kumagai and Oba) uses a static permittivity of 9.6 to 11.5 by axis.", "Where Zr has a partly filled d or f shell, its levels are less sure, since r²SCAN misplaces such a shell.", "The remaining notes are on the crystal's structure and ground state.", "The gap in r²SCAN is typically 20 to 30% too narrow, by our tests."], "caution": "Some of these results are doubtful; see the notes after them.", "structure": {"cell": {"a": 11.845, "b": 3.27, "c": 5.734, "beta": 118.32}, "sites": [["Y", "2a", 0, 0, 0], ["Al", "2a", 0.236, 0, 0.8851], ["Al", "2a", 0.4981, 0, 0.4855], ["Al", "2a", 0.7509, 0, 0.4139], ["N", "2a", 0.0531, 0, 0.6809], ["N", "2a", 0.3038, 0, 0.2897], ["N", "2a", 0.5733, 0, 0.2668], ["N", "2a", 0.7878, 0, 0.784]], "relaxed_in": "r²SCAN", "starting_structure": "an ordered model of a disordered alloy, made by putting other elements into a structure from the Materials Project or the Crystallography Open Database and relaxing it with the learned potential PET-OMat"}, "values": {"host_band_gap_eV": 3.71, "stable_charges": [1, 0], "further_charges_may_be_stable": true, "transition_levels": [{"charges": "+1/0", "above_valence_band_eV": null, "below_conduction_band_eV": null}], "formation_energy_with_fermi_level_at_valence_band_top_eV": {"+1": -2.98, "0": null, "-1": 5.06}, "formation_energy_with_fermi_level_in_mid_gap_eV": -1.13, "growth_for_these_energies": {"favours_the_defect": "most", "chemical_potentials_from_elements_at_0_K_eV": {"Zr": -3.09, "Y": -2.89}, "in_equilibrium_with": ["the phases into which the crystal would decompose, in its place", "solid AlN from the Materials Project", "solid Y₅ZrN₆ from Alexandria"]}, "unpaired_electrons": {"+1": 0, "0": 1}}, "ground_state": {"method": "r²SCAN", "program": "our DFT code", "energy_above_hull_meV_per_atom": 276, "magnetic_order": "none"}, "notes_on_the_results": {"notes": ["Aligned by the mean electrostatic potential, HSE06's valence-band top lies 0.68 eV below r²SCAN's, and its conduction-band bottom 0.03 eV above r²SCAN's, whose gap is 3.00 eV with the supercell's settings. Unless it is said below, a deep level stays put while those edges move, so its depth changes by that edge's shift.", "With r²SCAN, VASP also relaxed the states that are stable or nearly so in a larger supercell, of 144 atoms whose images lie 12.4 Å apart, and corrected them likewise. That changed their energies by −0.01 eV at +1 and −0.05 eV at 0 with the electron trapped. The results include those changes, while the structures, the relaxation that follows a capture and any other state's energy are the first cell's. Counting from the valence-band top, the first cell alone gave (+1/0) at 3.41 eV. Not all of that is settled.", "It isn't known whether the defect can turn negative.", "At a charge of +1, it has 4 N at 2.01 to 2.09 Å, where Y had 4 N at 2.12 to 2.21 Å. At a charge of 0 the defect has the localised electron. 42% of its orbital is on one Zr, with 22% in all on two Y and 15% in all on two N nearby. The Zr's 4 bonds to N, of 2.01 to 2.09 Å, change by between −0.02 and +0.10 Å.", "These energies put the crystal 276 meV per atom above its competing phases of other formulas, so it is taken as level with them, which narrows the chemical potentials' range or fixes them.", "The following capture's numbers are only for information, and aren't settled, since the energy of one of its two charges isn't. At a charge of 0 the defect can capture a hole from the valence-band top, which frees 3.37 eV. The atoms then move, by 1.9 amu^½ Å in mass-weighted distance, and give 0.74 eV to phonons, so the emission peaks at 2.63 eV. Of that relaxation, 0.20 eV is the correction for the cell's size, mostly for the ions' polarisation beyond it. The motion and its forces are only those within the cell. By the forces that set off that motion, the phonons' mean energy is 68 meV, and so the Huang–Rhys factor is 11. That makes the band 0.53 eV wide at half its height in the cold, and 0.57 eV at 300 K. The two states' parabolas cross 2.3 eV up, which is the classical barrier to capture without light. Any error in HSE06's gap passes into these energies.", "At a charge of 0 the electron is loosely trapped. In our tests such ones came out up to 1.1 eV deeper than in HSE06, so that charge's energy and levels aren't settled.", "These numbers aren't settled, and are only for information. With the Fermi level at the valence-band top, the formation energy came out at 0.39 eV at a charge of 0. A localised carrier's energy is from an orbital of the distorted cell without it, and moves with its band edge from r²SCAN to HSE06. Counted from the valence-band top, the runs put the level (+1/0) at 3.37 eV.", "N₂ is taken as no richer than at 1000 K and 1 bar, and all else is at 0 K. With the Fermi level less than 2.98 eV above the valence-band top its energy is below zero, so it would form until it had pushed the Fermi level back. No growth is in equilibrium with so unstable a crystal. Its own atoms' chemical potentials are on average 0.28 eV higher than those that are used, and one element's may be several times that, which would shift the formation energies, but not the levels.", "Only the nearest neighbours are listed, so longer bonds may be left out. HSE06 often makes so wide a gap too narrow, by a few tenths of an eV or, in the widest, by over 2 eV, so levels may lie further from one edge or both than is given, and one just inside the true gap may be missed. The edges' error also passes into the formation energies of charged states, and of those with a shallow or localised carrier."]}, "run_times": {"this_property": ["Our DFT code, r²SCAN single point (8 atoms, 96 k-points): 4 s on 4 vCPUs (AMD EPYC).", "Our DFT code, HSE06 single point with band energies (8 atoms, 108 k-points, bands at 3 k-points): 39 s on 16 vCPUs (AMD EPYC).", "Our DFT code, r²SCAN single point with band energies (8 atoms, 225 k-points, bands at 4 k-points): 8 s on 4 vCPUs (AMD EPYC).", "Our DFT code, r²SCAN DFPT Γ-point phonons, permittivity and Born charges with their ground state (8 atoms, 96 k-points, further k-points of its own for the field's response): 10 s on 16 vCPUs (AMD EPYC).", "pydefect, finite-size charge corrections, 21 runs: 2 to 4 s each on 4 vCPUs, summing to 48 s.", "Its runs, timed or not, include those on the perfect crystal, and any on an element, but not those behind its hull of competing phases."]}}